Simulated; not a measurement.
{"material": "amorphous Hf₅₄Al₂₃Sr₂₃ oxynitride with 50% N", "nominal_atomic_percent": {"Al": 9.9, "Hf": 23.24, "N": 28.49, "O": 28.49, "Sr": 9.9}, "how_its_cells_were_made": "The learned potential PET-MAD-S 1.6 cooled 6 melts of about 101 atoms (starting temperature 4400 to 4500 K) at 98 to 99 K/ps, with its pressure corrected to DFT's, to 45% of their starting temperature, and then to 300 K in a few ps. VASP, in r²SCAN+rVV10 without spin, then relaxed each glass's atoms and volume at 0 K. Springs kept the hot anions from pairing. So fast a quench leaves more disorder than a real glass has, and the composition may really crystallise or unmix.", "cell": "Number 5 of 6. One cell's values scatter about the glass's.", "atoms_in_the_cell": {"Al": 10, "Hf": 23, "N": 28, "O": 29, "Sr": 10}, "structure": {"method": "A learned potential's quench, last relaxed in r²SCAN+rVV10 by our DFT code.", "cubic_cell_side_angstrom": 11.241, "positions_angstrom": {"Al": [[7.41, 5.91, 7.3], [0.47, 10.57, 8.78], [2.27, 0.2, 5.59], [10.72, 9.91, 5.45], [2.24, 5.57, 9.52], [2.48, 6.08, 6.88], [10.04, 2.16, 1.69], [2.32, 5.29, 2.6], [9.26, 9.44, 2.75], [8.98, 7.19, 4.99]], "Hf": [[9.05, 5.9, 2.51], [9.49, 9.88, 11.12], [4.77, 4.96, 8.19], [10.4, 1.33, 7.02], [4.3, 11.04, 9.03], [5.06, 5.5, 0.75], [10.85, 4.99, 7.95], [0.45, 6.76, 4.91], [9.72, 2.16, 9.93], [7.65, 3.55, 1.11], [4.63, 7.67, 9.67], [1.65, 2.35, 8.49], [2.86, 8.49, 4.06], [1.64, 2.78, 1.39], [6.73, 2.42, 7.12], [0.85, 10.83, 2.74], [10.87, 4.78, 0.1], [8.21, 0.8, 4.15], [6.98, 0.31, 0.91], [5.29, 0.36, 5.43], [3.65, 10.56, 1.1], [2.92, 8.86, 7.37], [4.95, 2.44, 10.55]], "N": [[0.39, 5.78, 9.67], [10.79, 3.05, 8.21], [4.76, 9.17, 8.17], [8.78, 0.44, 10.63], [1.68, 6.88, 3.26], [1.4, 4.87, 1.06], [8.89, 3.83, 10.74], [1.37, 1.56, 6.61], [5.66, 0.44, 10.4], [1.18, 10.3, 4.66], [2.51, 4.24, 8.2], [5.34, 10.92, 2.07], [3.91, 5.64, 10.31], [8.34, 1.64, 2.22], [2.43, 9.44, 2.23], [2.83, 7.08, 8.46], [2.13, 7.63, 5.89], [6.06, 6.57, 8.47], [10.37, 8.14, 5.65], [9.08, 5.86, 7.95], [10.57, 10.54, 7.25], [9.92, 5.71, 4.35], [6.42, 2.01, 5.08], [9.7, 10.62, 4.05], [7.12, 5.32, 2.08], [5.51, 0.66, 7.39], [11.19, 2.57, 0.2], [8.09, 9.83, 1.41]], "O": [[6.52, 4.45, 6.8], [10.78, 9.57, 1.71], [6.17, 4.23, 10.95], [7.45, 6.82, 5.74], [5.43, 3.11, 8.65], [3.77, 9.45, 10.64], [9.98, 6.52, 0.85], [8.44, 1.67, 7.96], [9.71, 3.95, 2.1], [0.15, 1.62, 2.69], [5.7, 7.32, 0.23], [2.16, 10.43, 8.3], [6.86, 10.48, 4.86], [0.91, 5.24, 6.24], [0.19, 0.96, 9.23], [9.45, 1.87, 5.34], [4.02, 5.37, 6.28], [6.11, 2.22, 1.05], [3.24, 1.51, 9.5], [8.58, 7.85, 3.32], [4.72, 7.82, 4.13], [3.63, 10.06, 5.72], [4.11, 5.22, 2.51], [3.5, 1.2, 4.76], [3.54, 2.93, 0.64], [0.06, 9.44, 10.06], [2.05, 3.63, 3.36], [2.37, 0.79, 1.71], [8.55, 8.78, 9.77]], "Sr": [[1.09, 7.8, 0.76], [7.53, 10.71, 8.64], [2.88, 3.33, 5.63], [7.92, 6.38, 10.31], [5.75, 5.43, 4.44], [4.52, 2.15, 2.78], [10.27, 8.07, 8.23], [10.92, 3.47, 4.35], [5.91, 8.55, 6.1], [6.25, 8.52, 2.36]]}}, "density": {"method": "The volume that VASP's r²SCAN+rVV10 gave after the learned potential's quench.", "known_error": "It was 4% from the measured density (root mean square) in 45 oxide glasses and dense films.", "g_per_cm3": 7.14}, "thermal_conductivity": {"method": "Calculated by the harmonic theory of Allen and Feldman, in r²SCAN+rVV10 without spin, by our plane-wave PAW DFT code. That relaxed the cell's atoms again at its volume, to 0.003 eV/Å, and found its force constants by perturbation theory, at 500 eV and Γ. They were interpolated to 4×4×4 wavevectors, with the long-ranged forces of the Born charges. A mode's diffusivity sums its couplings to the others by the heat flux, and we gave that sum's delta function a Gaussian's standard deviation of 1.1 meV, which is four spacings of the lower half of the modes. The modes have Bose–Einstein statistics, and the structure is frozen at every temperature. Anharmonicity, the long free paths of sound waves, any electrons' heat and a film's interfaces are left out.", "known_error": "It usually reads low, and it failed its check on films. For about 55 bulk oxide glasses at room temperature, it gave a median 0.8 of the measured value, and 0.65 to 1.1 for eight in ten. About a quarter of those were measured as diffusivities, which we multiplied by our own heat capacities. For 19 oxide and nitride films the median was 0.8 too, but that range was 0.5 to 1.6, and it predicted the changes between one laboratory's films no better than assuming none. In–Zn and In–Ga–Zn oxides read 0.45 to 0.75, and no oxide of Hf or Zr could be checked. Other temperatures are nearly unchecked, and the cold values can be much lower still, as Si₃N₄'s was at 100 K.", "at_300_k_w_per_m_k": 0.646, "along_x_y_and_z_at_300_k_w_per_m_k": [0.664, 0.654, 0.621], "by_temperature_w_per_m_k": {"100 K": 0.347, "150 K": 0.456, "200 K": 0.539, "250 K": 0.601, "300 K": 0.646, "400 K": 0.704, "500 K": 0.737, "600 K": 0.757}}, "dielectric_response": {"method": "Perturbation theory in r²SCAN+rVV10 by our DFT code, on a shifted 2×2×2 mesh, with the ions' part from the harmonic modes at Γ. One soft mode can dominate that part in a cell.", "known_error": "These weren't themselves checked against measurements. In 356 oxide cells both constants were a median 2% above those of a method in VASP, whose static constant erred by about 25% against measured oxides. That one was 1.6 to 1.8 times too high for five of nine films with much La or Zr, and only 0.4 to 0.6 of the four highest measured constants, those of Nb₂O₅, SrTa₂O₆, LaLuO₃ and a bismuth borate.", "electronic_dielectric_constant": 4.75, "static_dielectric_constant": 15.3, "mean_born_charges_e": {"Al": 2.67, "Hf": 4.27, "N": -2.91, "O": -2.39, "Sr": 2.57}}, "run_times": ["r²SCAN+rVV10 relaxation, perturbation theory with a field and Allen–Feldman sums in our DFT code (100 atoms): 800 s on 16 vCPUs (AMD EPYC)."]}